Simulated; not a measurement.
{"formula": "TaO2", "space_group": "Pbca", "property": "surface energy and work function", "of": {"face": "(3 0 2)", "termination": "0.125 O (out of TaO2), with half a plane of TaO2 at 1.54 Å, TaO1.875 (out of TaO2) at 3.06 Å and TaO2 at 4.56 Å beneath it as cut"}, "method": {"name": "r²SCAN on a slab", "program": "dft", "known_error": "In our r²SCAN tests, work functions were 0.2 eV too low on average and up to 0.7 (37 faces of 16 crystals), and five elements' mean surface energies within 21% of measurement; compounds' are untested."}, "notes": ["The surface stress is rough: in our test on one face of a metal, it went from 0.8 to 1.9 N/m with the mesh and the thickness.", "The cut isn't flat, but goes round some atoms.", "The cut breaks 15.1 Ta–O (1.96 to 2.13 Å) bonds per nm², for the two new faces together.", "The slab is bare and stoichiometric. A learned potential (PET-OMat) chose its cut and starting positions, from which r²SCAN relaxed it, with its middle held. A reconstruction may have been missed, and no other thickness was tried.", "The values leave out spin–orbit coupling."], "caution": "Some of these results are doubtful; see the notes after them.", "values": {"surface_energy_J_per_m2": 1.7, "work_function_eV": 4.22, "tensile_surface_stress_averaged_over_directions_N_per_m": 0.6, "outer_atoms_move_out_from_slab_middle_A": {"O": -0.4}}, "structure": {"cell": {"a": 5.293, "b": 9.224, "c": 5.696}, "sites": [["Ta", "8c", 0.0934, 0.1207, 0.111], ["O", "8c", 0.0707, 0.7417, 0.1083], ["O", "8c", 0.2543, 0.5027, 0.3606]], "relaxed_in": "r²SCAN", "starting_structure": "a guess, made by putting other elements into another crystal's structure, and relaxing or resizing it with learned potentials", "slab": {"atoms": 168, "thickness_A": 10.5, "surface_cell": {"a": 9.22, "b": 20.1, "gamma": 90.0}}}, "ground_state": {"method": "r²SCAN", "program": "dft", "energy_above_hull_meV_per_atom": 50, "magnetic_order": "none"}, "notes_on_the_results": {"notes": ["Relaxing moves O atoms by up to 1.9 Å, so the values are of a face that has rearranged, and may no longer end as it was cut.", "Another cut of this face gives 1.8 J/m².", "The remaining notes are on the crystal's structure and ground state.", "Another structure of this formula, in space group I4_1/a, lies 11 meV per atom below the crystal.", "The ground state's bands, in r²SCAN, touch or overlap only slightly, and that functional can close a real gap.", "Spin–orbit coupling takes the ground state's density of states at the Fermi level from 0.05 to 0.01 per eV per atom."]}, "run_times": {"this_property": ["The learned potential PET-OMat, first guess at the structure, which DFT may not use (24 atoms): 8 s on 4 vCPUs (AMD EPYC).", "The learned potential PET-OMat, screening and relaxations of candidate slabs, 4 runs: from 13 s (at most 112 atoms) to 7.1 min (at most 112 atoms, 12 faces) on 16 vCPUs, summing to 13 min.", "r²SCAN relaxation in a fixed cell, 5 runs (cell with vacuum): from 1.8 min (72 atoms, 20 k-points, 12 steps) to 14 min (168 atoms, 8 k-points, 16 steps) on 16 vCPUs (AMD EPYC), summing to 34 min.", "r²SCAN single point, 9 runs: from 28 s (24 atoms, 880 k-points) to 5.7 min (168 atoms, 18 k-points, cell with vacuum) on 16 vCPUs (AMD EPYC), summing to 21 min.", "Together these used 18 vCPU-hours.", "These runs were for 5 cuts of its faces together."]}}